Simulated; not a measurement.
{"formula": "CdTe", "space_group": "F-43m", "property": "a dopant's or impurity's charge states, levels and formation energy", "of": {"defect": "interstitial Au"}, "series": ["Guests between the atoms in CdTe (F-43m)", "Au between the atoms in different crystals"], "results": {"r²SCAN+rVV10": {"method": {"name": "r²SCAN+rVV10 supercell at one k-point, searched from several starting structures in PBEsol, corrected for its size, and set against HSE06's band edges, with the energies of the states that are stable or nearly so from a larger supercell of 128 atoms at four k-points", "program": "VASP 6.6.1 for the supercells and the alignment of the band edges, and our DFT code for the host's permittivities, gap in HSE06 and competing phases, with our own scripts for the search, the relaxations and the size correction", "known_error": "As it's run here, against 10 measured levels of interstitials (all in Si or Ge), this method was 0.08 eV off on average, or 7% of the gap (18% at worst), where guessing mid-gap is 27% off. Any that it didn't find in the gap (2) count as at its edge. That passed our mark. As it's run here, against 33 measured levels of 4d and 5d metals on a site (21 in Si or Ge), this method was 0.18 eV off on average, or 14% of the gap (35% at worst), and mostly too high, where guessing mid-gap is 26% off. Any that it didn't find in the gap (5) count as at its edge. That passed our mark. The tests of the method as it's run here weren't blind: the calculation, and our rules for which values count, were refined after results on those cases had been seen, though nothing was fitted to them. Formation energies were checked only for 8 interstitial 3d metals in Si, and were 0.43 eV (16%) from measured ones on average, and mostly too low.", "formation_energies": "They are VASP's, all lowered by 0.02 eV, which is our DFT code's difference from it on single points at a charge of +1, each with its own elements. That is because VASP's PAW files here are lighter."}, "values": {"host_band_gap_in_HSE06_eV": 1.57, "stable_charges": [1, 0], "transition_levels": [{"charges": "+1/0", "rests_on": "a hydrogen-like model with r²SCAN's band mass", "above_valence_band_eV": 1.56, "below_conduction_band_eV": 0.01, "kind": "shallow donor"}], "formation_energy_with_fermi_level_at_valence_band_top_eV": {"+1": 0.29, "0": 1.85, "-1": 3.54}, "formation_energy_with_fermi_level_in_mid_gap_eV": 1.08, "growth_for_these_energies": {"favours_the_defect": "most", "chemical_potentials_from_elements_at_0_K_eV": {"Au": 0.0}, "in_equilibrium_with": ["elemental Au"]}}, "bader_charges": {"method": "Bader's partition of r²SCAN+rVV10's density in our DFT code, on VASP's structures and spins, in units of e. They are usually much smaller than formal charges.", "by_the_cell's_charge": {"+1": {"guest": -0.25, "nearest_neighbours": [{"element": "Cd", "count": 3, "mean_charge": 0.64, "in_the_perfect_crystal": 0.61}, {"element": "Te", "count": 3, "mean_charge": -0.48, "in_the_perfect_crystal": -0.61}]}}}, "second_code": {"method": "Our DFT code repeated the stable states in r²SCAN+rVV10 as single points on VASP's structures and spins, with its own PAW files and its own energies of the elements. It then searched each for a lower electronic state, with the spin free and the atoms held. The structures, the band edges, any change in a larger supercell and any hydrogen-like estimate are taken from the first calculation, so those aren't checked.", "formation_energy_from_the_elements_in_mid_gap": {"VASP_eV": 1.1, "dft_eV": 1.08, "difference_as_percent": -1.8}, "search_by_charge": {"+1": "It found no state more than 0.05 eV lower."}}}, "HSE06": {"method": {"name": "HSE06 supercell at one k-point, with the atoms relaxed from where r²SCAN+rVV10 left them after a search in PBEsol, and corrected for its size, with r²SCAN+rVV10's changes of energy in a larger supercell of 128 atoms at four k-points", "program": "Our DFT code, after the semilocal runs in VASP 6.6.1, with our own scripts for the search, the relaxations and the size correction", "known_error": "As it's run here, against 9 measured levels of interstitials (all in Si or Ge), this method was 0.13 eV off on average, or 12% of the gap (28% at worst), where guessing mid-gap is 26% off. Any that it didn't find in the gap (2) count as at its edge. That missed our pass mark, since it lacked over a fifth of the levels. It gave no value for 1 more. As it's run here, against 33 measured levels of 4d and 5d metals on a site (21 in Si or Ge), this method was 0.12 eV off on average, or 10% of the gap (32% at worst), and mostly too high, where guessing mid-gap is 26% off. Any that it didn't find in the gap (6) count as at its edge. That passed our mark. The tests of the method as it's run here weren't blind: the calculation, and our rules for which values count, were refined after results on those cases had been seen, though nothing was fitted to them."}, "values": {"host_band_gap_eV": 1.58, "stable_charges": [1, 0], "transition_levels": [{"charges": "+1/0", "rests_on": "a hydrogen-like model with r²SCAN's band mass", "above_valence_band_eV": 1.56, "below_conduction_band_eV": 0.01, "kind": "shallow donor"}]}}, "DD-RSH-CAM": {"method": {"name": "DD-RSH-CAM supercell at one k-point, with the atoms relaxed from where r²SCAN+rVV10 left them after a search in PBEsol, and corrected for its size, with r²SCAN+rVV10's changes of energy in a larger supercell of 128 atoms at four k-points", "program": "Our DFT code, after the semilocal runs in VASP 6.6.1, with our own scripts for the search, the relaxations and the size correction", "known_error": "As it's run here, against 9 measured levels of interstitials (all in Si or Ge), this method was 0.23 eV off on average, or 20% of the gap (54% at worst), and mostly too high, where guessing mid-gap is 26% off. Any that it didn't find in the gap (2) count as at its edge. That missed our pass mark, since it lacked over a fifth of the levels. It gave no value for 1 more. As it's run here, against 31 measured levels of 4d and 5d metals on a site (21 in Si or Ge), this method was 0.17 eV off on average, or 13% of the gap (32% at worst), and mostly too high, where guessing mid-gap is 25% off. Any that it didn't find in the gap (6) count as at its edge. That passed our mark. It gave no value for 2 more. The tests of the method as it's run here weren't blind: the calculation, and our rules for which values count, were refined after results on those cases had been seen, though nothing was fitted to them."}, "values": {"host_band_gap_eV": 1.96, "stable_charges": [1, 0], "transition_levels": [{"charges": "+1/0", "rests_on": "a hydrogen-like model with r²SCAN's band mass", "above_valence_band_eV": 1.95, "below_conduction_band_eV": 0.01, "kind": "shallow donor"}]}}}, "agreement": "The functionals r²SCAN+rVV10, HSE06 and DD-RSH-CAM agree that this defect can turn positive (a donor level), and that it is stable at a charge of +1 and 0. A level counts here however deep it is, and needn't dope the crystal. The one level that can be compared is (+1/0): r²SCAN+rVV10, HSE06 and DD-RSH-CAM make it shallow by the same hydrogen-like model, and differ by under 1% of the gap. These results aren't independent: the hybrids start from r²SCAN+rVV10's structures and spins, or from each other's, and try no other charge, and r²SCAN+rVV10 takes HSE06's band edges.", "formation_energy_from_the_elements_in_mid_gap": {"about": "The guest comes from its element at 0 K, and any atom that it replaces returns to its own, so no compound limits their chemical potentials. The Fermi level is in the middle of HSE06's gap, and each method has its own lowest charge there. The elements have r²SCAN's structures and magnetic orders in each method, but for weak moments and moves worth under 0.05 eV, and any change that r²SCAN found in a larger supercell is added in each. Unless it's noted otherwise, the r²SCAN and rev-vdW-DF2 values are VASP's, shifted by our DFT code's difference from it on single points in r²SCAN. The HSE06 value comes from the same code and supercells as its levels, with no dispersion forces. The rev-vdW-DF2 value comes from single points in VASP on r²SCAN's structures and spins, at each charge within 0.5 eV of the lowest in r²SCAN. HSE06's and rev-vdW-DF2's formation energies haven't been checked against measurements.", "r²SCAN+rVV10": {"program": "VASP, shifted towards our DFT code", "charge": 1, "energy_eV": 1.08}, "HSE06": {"program": "our DFT code", "charge": 1, "energy_eV": 1.03, "by_charge_with_fermi_level_at_valence_band_top_eV": {"+1": 0.25}}, "rev-vdW-DF2": {"program": "VASP, shifted towards our DFT code", "charge": 1, "energy_eV": 1.08}, "agreement": {"on_the_sign": "they agree", "spread_eV": 0.05, "spread_as_percent_of_the_mean_size": 5}}, "explaining_quantities": {"about": "These are for the first supercell, and the charges that came out stable, except those whose energy is only an estimate. Each functional relaxes from the last one's structure, and stops once it's predicted to gain under 8 meV more (16 in r²SCAN, after its first step), so distances may be a few hundredths of an Å off its own minimum, or still the last one's. One k-point can split bonds that should be equal, by as much as 6% for a soft centre in a narrow gap, and so a splitting of that size doesn't show a real distortion. A guest's move off its site may be false too. Orbitals are Kohn–Sham ones at the supercell's one k-point, which misses the band edges, and count from that functional's own valence-band top with no correction for the cell's charge, so they aren't transition levels. The nearest atoms needn't all be bonded.", "host_band_edges_on_r²SCAN+rVV10's_structure_with_the_mean_potentials_aligned": {"r²SCAN+rVV10": {"valence_band_top_eV": 0.0, "conduction_band_bottom_eV": 1.17}, "HSE06": {"valence_band_top_eV": -0.25, "conduction_band_bottom_eV": 1.32}}, "host_static_permittivity_in_r²SCAN_principal_values": [10.4, 10.4, 10.4], "r²SCAN+rVV10": {"moments_and_shares": "within VASP's atomic spheres", "by_charge": {"+1": {"no_atom_moved_in_this_functional": true, "nearest_atoms_Å": {"Te": [2.76, 2.77, 2.78], "Cd": [2.85, 2.88, 2.89]}, "largest_move_of_a_host_atom_Å": 0.2, "the_cell's_moment_μB": 0, "highest_filled_orbital": {"eV": -0.07, "percent_on_the_guest": 2}, "lowest_empty_orbital": {"eV": 1.84, "percent_on_the_guest": 20}}}}, "HSE06": {"moments_and_shares": "Hirshfeld's and Voronoi's, in our DFT code", "by_charge": {"+1": {"nearest_atoms_Å": {"Te": [2.77, 2.77, 2.78], "Cd": [2.87, 2.89, 2.91]}, "largest_move_of_a_host_atom_Å": 0.21, "the_cell's_moment_μB": 0, "highest_filled_orbital": {"eV": -0.09, "percent_on_the_guest": 1}, "lowest_empty_orbital": {"eV": 2.34, "percent_on_the_guest": 13}}}}, "DD-RSH-CAM": {"moments_and_shares": "Hirshfeld's and Voronoi's, in our DFT code", "by_charge": {"+1": {"nearest_atoms_Å": {"Te": [2.77, 2.77, 2.78], "Cd": [2.88, 2.9, 2.92]}, "largest_move_of_a_host_atom_Å": 0.2, "the_cell's_moment_μB": 0, "highest_filled_orbital": {"eV": -0.11, "percent_on_the_guest": 1}, "lowest_empty_orbital": {"eV": 2.72, "percent_on_the_guest": 14}}}}}, "structure": {"host": {"relaxed_in": "r²SCAN+rVV10", "relaxed_by": "our DFT code", "cell": {"a": 6.517}, "sites": [["Cd", "4a", 0, 0, 0], ["Te", "4c", 0.25, 0.25, 0.25]], "starting_structure": "a measured one from the Crystallography Open Database"}, "defect_in_r²SCAN+rVV10": {"supercell_vectors_Å": [[9.775, 0.0, -9.775], [0.0, 9.775, -9.775], [9.775, 9.775, 0.0]], "the_16_nearest_atoms_from_the_guest_by_charge_Å": {"+1": [["Te", -2.41, -0.94, -0.98], ["Te", 0.99, 2.41, -0.94], ["Te", 0.98, -0.96, 2.42], ["Cd", -0.73, -2.66, 0.73], ["Cd", -0.69, 0.77, -2.68], ["Cd", 2.69, 0.73, 0.74], ["Te", -2.28, 2.27, 2.29], ["Cd", -3.99, 0.72, 0.7], ["Cd", -0.69, 4.0, 0.72], ["Cd", -0.69, 0.71, 4.01], ["Cd", 2.54, -2.52, -2.53], ["Te", 0.93, -4.2, -0.93], ["Te", 0.94, -0.93, -4.2], ["Te", 4.21, -0.95, -0.91], ["Te", -2.36, -4.19, 2.36], ["Te", -2.35, 2.38, -4.21]]}}}, "notes": {"on all the methods": ["Charges from +3 to −1 were calculated, in a supercell of 54 atoms whose images lie 13.8 Å apart. There, at one mean-value k-point, away from Γ, VASP relaxed 93 defect structures with PBEsol, and then, with r²SCAN+rVV10, the best at each charge that the defect held. A relaxation stops, often at its first step in the second functional, once it is predicted to gain under 4 meV more in the first or 8 meV in the second (16 after its first step), and that gain is counted. One that runs out of steps may have up to 50 meV left. The size correction (after Kumagai and Oba) uses a static permittivity of 10.4. Of the structures in PBEsol, 72 began from random places, at charges of +1, 0 and −1. An earlier best structure at each such charge was also relaxed further in PBEsol, towards a tolerance of 0.2 meV. Where PBEsol left other forms near the best there, the lowest few were relaxed in r²SCAN+rVV10 too. Last, three in PBEsol began from the best structure of a nearby charge. That stage, with its finds carried to nearby charges, lowered the first supercell's own state by 0.05 eV at 0.", "Only its likeliest places and some random ones were calculated, so a lower one may have been missed.", "A guest that takes a host atom's site, and leaves that atom between the others, can count as this defect too, but the search often misses such forms. The values aren't compared with those of the two as separate defects, which may cost less.", "Only the nearest neighbours are listed, so longer bonds may be left out.", "Every value leaves out spin–orbit coupling, which in r²SCAN+rVV10 narrows the host's gap by 0.26 eV (22%). It is strong in the 5d shell of Au, so any level or spin that involves that shell is less sure.", "The host was relaxed with its symmetry kept. On a coarser k-mesh that both codes took, VASP's gap with the supercell's PAW files differs from our DFT code's in HSE06 by −0.092 eV (−5.8%), and in DD-RSH-CAM by −0.060 eV (−3.1%). The conduction-band bottom is set by our DFT code's gap, so depths below it from VASP's cells would change by as much against VASP's own.", "DD-RSH-CAM's share of exact exchange comes from the electronic permittivity in r²SCAN, and wasn't made self-consistent. Fitted to the screening in the random-phase approximation on r²SCAN's bands, its inverse range is 1.14 Å⁻¹.", "The search can still miss a lower structure. In 91 settled defects of a random sample, twelve further random starting structures at each charge that they held lowered the least energy at some Fermi level by over 0.1 eV in 11, in r²SCAN's first supercell. The median of those falls was 0.4 eV (17% of the gap), and the largest 1.9 eV. Counting unstable charges too, 27 of 424 states fell by over 0.1 eV. This record's search had one more round than was tested there, and how often that still misses a structure wasn't measured.", "At a charge of 0, the search's last stage replaced its earlier state, for a gain of under 0.5 eV. That earlier state could still be the lower in a larger supercell or a hybrid.", "To scale any error here, 0.1 eV is 6.3% of this crystal's gap in HSE06. The tests and other runs of ours that the methods' notes cite mostly used earlier builds of the programs."], "on r²SCAN+rVV10": ["Aligned by the mean electrostatic potential, HSE06's valence-band top lies 0.25 eV below r²SCAN+rVV10's, and its conduction-band bottom 0.15 eV above r²SCAN+rVV10's, whose gap is 1.17 eV with the supercell's settings. Unless it is said below, a deep level stays put while those edges move, so its depth changes by that edge's shift.", "With r²SCAN+rVV10, VASP also relaxed the states that are stable or nearly so in a larger supercell, of 128 atoms whose images lie 18.4 Å apart, and corrected them likewise. That changed their energies by +0.06 eV at +1, 0.00 eV at 0 and −0.09 eV at −1. In that cell they and the perfect crystal were last relaxed with four k-points in place of one, which by itself changed their energies by up to 0.02 eV. The results include those changes, while the structures are the first cell's. Any other charge takes the change of the nearest one that was repeated. Counting from the valence-band top, the first cell alone gave (+1/0) shallow, about 0.013 eV from the conduction-band bottom by a hydrogen-like model.", "The level (+1/0) is shallow: no deeper state of its electron was found by a search that began in PBEsol, and a hydrogen-like model with a calculated band mass of 0.11 free-electron masses binds it by roughly 0.013 eV. No negative state was found to be stable in the gap (though the crossing (+1/−1) lies only 0.05 eV inside the conduction band).", "At a charge of +1, it has 3 Te at 2.77 Å and 3 Cd at 2.85 to 2.89 Å.", "At a charge of −1 it or the atoms near it can rearrange, but the best such structure that was found misses being stable by 0.11 eV where it comes nearest: it has 4 Cd at 2.74 to 2.78 Å and 2 Te at 3.18 to 3.24 Å.", "Where Au has a partly filled d or f shell, its levels are less sure, since r²SCAN misplaces such a shell.", "The chemical potentials rest on energies at 0 K in r²SCAN+rVV10, by our DFT code, of the elements, the host and any competing phases, each relaxed within its symmetry and searched for lower magnetic states in small cells. Those phases were picked from lists of known and predicted crystals by earlier calculations and learned potentials' estimates, so one may have been missed. Unmeasured cells that seem to be only the host with a little of the guest weren't counted."], "on HSE06": ["Our DFT code then relaxed the perfect cell and three of the defect's structures in HSE06, on the same lattice but without dispersion forces. The perfect cell's atoms hardly moved. The valence-band top is the perfect cell's highest level, moved by HSE06's step from its k-point to the true top, and the gap of 1.6 eV is HSE06's by our DFT code.", "At each structure's end our DFT code searched for a lower electronic state, with the net spin free. The atoms were held in that search, so it can miss a state that is lower only once they have moved. For the states that count it found none more than 0.03 eV lower.", "With r²SCAN+rVV10, VASP also relaxed the states that are stable or nearly so in a larger supercell, of 128 atoms whose images lie 18.4 Å apart, and corrected them likewise. That changed their energies by +0.06 eV at +1, 0.00 eV at 0 and −0.09 eV at −1. In that cell they and the perfect crystal were last relaxed with four k-points in place of one, which by itself changed their energies by up to 0.02 eV. HSE06 wasn't run in that cell, and its energies at those charges are given the same changes. Any other charge takes the change of the nearest one that was repeated.", "As the Fermi level rises through the gap, the defect's charge goes from +1 to 0. (+1/0) is shallow: no deeper state of its electron was found, and a hydrogen-like model with a calculated band mass of 0.11 free-electron masses binds it by roughly 0.013 eV. No negative state was found to be stable in the gap (though the crossing (+1/−1) lies only 0.20 eV inside the conduction band).", "Counting from the valence-band top, the study from r²SCAN+rVV10's energies, in the same gap, has (+1/0) shallow, about 0.013 eV from the conduction-band bottom by a hydrogen-like model.", "At a charge of +1, it has 3 Te at 2.77 Å and 3 Cd at 2.87 to 2.91 Å.", "At a charge of −1 it can rearrange, but the best such structure that was found misses being stable by 0.41 eV where it comes nearest: it has 4 Cd at 2.75 to 2.78 Å and 3 Te at 3.16 to 3.35 Å.", "The defect's own relaxation in HSE06 gained 0.00 eV at +1, 0.01 eV at 0 and 0.00 eV at −1.", "Where Au has a partly filled d or f shell, its levels are less sure, since its starting structures and spins come from semilocal functionals, and a hybrid too can misplace such a shell.", "A shallow level's depth isn't the hybrid's own, since the model takes the mass and permittivity that the study in r²SCAN used."], "on DD-RSH-CAM": ["Our DFT code then relaxed the perfect cell and three of the defect's structures in DD-RSH-CAM, on the same lattice but without dispersion forces. The perfect cell's atoms hardly moved. The valence-band top is the perfect cell's highest level, moved by DD-RSH-CAM's step from its k-point to the true top, and the gap of 2.0 eV is DD-RSH-CAM's by our DFT code. DD-RSH-CAM's share of exact exchange falls from 100% at short range to 13% at long range, which is the inverse of the crystal's electronic permittivity, and is half way between at 0.4 Å.", "At each structure's end our DFT code searched for a lower electronic state, with the net spin free. The atoms were held in that search, so it can miss a state that is lower only once they have moved. For the states that count it found none more than 0.03 eV lower.", "With r²SCAN+rVV10, VASP also relaxed the states that are stable or nearly so in a larger supercell, of 128 atoms whose images lie 18.4 Å apart, and corrected them likewise. That changed their energies by +0.06 eV at +1, 0.00 eV at 0 and −0.09 eV at −1. In that cell they and the perfect crystal were last relaxed with four k-points in place of one, which by itself changed their energies by up to 0.02 eV. DD-RSH-CAM wasn't run in that cell, and its energies at those charges are given the same changes. Any other charge takes the change of the nearest one that was repeated.", "As the Fermi level rises through the gap, the defect's charge goes from +1 to 0. (+1/0) is shallow: no deeper state of its electron was found, and a hydrogen-like model with a calculated band mass of 0.11 free-electron masses binds it by roughly 0.013 eV. No negative state was found to be stable in the gap (though the crossing (+1/−1) lies only 0.05 eV inside the conduction band).", "Counting from the valence-band top, the study from r²SCAN+rVV10's energies, in HSE06's gap of 1.6 eV, has (+1/0) shallow, about 0.013 eV from the conduction-band bottom by a hydrogen-like model.", "At a charge of +1, it has 3 Te at 2.77 Å and 3 Cd at 2.88 to 2.92 Å.", "At a charge of −1 it can rearrange, but the best such structure that was found misses being stable by 0.12 eV where it comes nearest: it has 4 Cd at 2.75 to 2.79 Å and 3 Te at 3.17 to 3.35 Å.", "The defect's own relaxation in DD-RSH-CAM gained 0.01 eV at +1, 0.01 eV at 0 and 0.01 eV at −1.", "Where Au has a partly filled d or f shell, its levels are less sure, since its starting structures and spins come from semilocal functionals, and a hybrid too can misplace such a shell.", "A shallow level's depth isn't the hybrid's own, since the model takes the mass and permittivity that the study in r²SCAN used."]}, "run_times": ["HSE06 single point, with a search for lower states, in our DFT code (54 atoms): 19 s on one H200.", "HSE06 relaxation, with a search for lower states, in our DFT code (54 atoms): 15 s on one H200.", "HSE06 band edges of the host in our DFT code (2 atoms): 6 s on 16 vCPUs (AMD EPYC).", "HSE06 relaxation, with a search for lower states, in our DFT code, 3 runs (55 atoms): 402 to 1,001 s each on 8 vCPUs (AMD EPYC, Intel Xeon).", "DD-RSH-CAM single point, with a search for lower states, in our DFT code (54 atoms): 28 s on one H200.", "DD-RSH-CAM relaxation, with a search for lower states, in our DFT code (54 atoms): 22 s on one H200.", "DD-RSH-CAM band edges of the host in our DFT code (2 atoms): 7 s on 16 vCPUs (AMD EPYC).", "DD-RSH-CAM relaxation, with a search for lower states, in our DFT code, 3 runs (55 atoms): 992 to 1,465 s each on 8 vCPUs (Intel Xeon).", "HSE06 single point of a reference in our DFT code (1 atoms): 9 s on 8 vCPUs (AMD EPYC).", "r²SCAN+rVV10 single point, with a search for lower states, in our DFT code, 2 runs (54 to 55 atoms): 55 to 101 s each on 8 vCPUs (AMD EPYC, Intel Xeon).", "r²SCAN+rVV10 single point of a reference in our DFT code (1 atoms): 5 s on 8 vCPUs (AMD EPYC)."]}